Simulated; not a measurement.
{"formula": "MgTiO3", "space_group": "R-3", "property": "how the gap and the moments change with volume and pressure", "method": {"name": "a calculation under pressure, starting from the crystal as relaxed in PBE", "program": "our DFT code", "run_in": "PBE", "as_run": ["Our DFT code calculated the response to pressure, in PBE."], "in_general": "The crystal is held at 2% less and more volume, or 1% if its gap is narrow, with its shape and atoms relaxed, in the ground state's own method and magnetic order. The gap is that method's own, and not a hybrid's. No slope counts where the two sides differ widely, as when another band edge or spin state takes over. Our DFT code or VASP gives each cell's forces, stress, moments and levels. Our DFT code relaxes the atoms, and our own scripts do so for VASP, whose stress they correct for its cutoff. They also choose the cells and take differences."}, "notes": ["Our DFT code calculated the response to pressure, in PBE."], "values": {"gap's_slope_with_the_logarithm_of_the_volume_in_eV": -1.6, "gap's_slope_with_pressure_in_meV_per_GPa": 10.1, "least_direct_gap's_slope_with_the_logarithm_of_the_volume_in_eV": -1.67, "growth_of_the_moments_for_1%_more_volume_in_%": null, "bulk_modulus_under_hydrostatic_pressure_in_GPa": 158}, "structure": {"cell": {"a": 5.097, "c": 14.033}, "sites": [["Mg", "6c", 0, 0, 0.1452], ["Ti", "6c", 0, 0, 0.3565], ["O", "18f", 0.0166, 0.3718, 0.9201]], "relaxed_in": "PBE", "starting_structure": "a measured one from the Crystallography Open Database"}, "notes_on_the_results": {"notes": ["Under pressure: with 2% less and more volume (steps of 0.02 in ln V), and the shape and atoms relaxed, the pressure changes by +3.32 and −3.02 GPa, which is a bulk modulus of 158 GPa. Each 1% of volume changes a by 0.28% and c by 0.44%.", "The PBE gap changes by +33 meV when squeezed and by −31 meV when stretched, so dE/d ln V is −1.60 eV and dE/dP is 10.1 meV per GPa.", "The least direct gap changes by +34 meV when squeezed and by −33 meV when stretched, so its dE/d ln V is −1.67 eV and its dE/dP is 10.6 meV per GPa."]}, "run_times": {"this_calculation": ["Our DFT code, PBE relaxation in a fixed cell, 5 runs (10 atoms, 432 k-points): from 2 s (1 step) to 9 s (6 steps) on 16 vCPUs (Intel Xeon), summing to 35 s.", "Our DFT code, PBE single point with band energies, 3 runs (10 atoms, 98 k-points): from 2 s (bands at 45 k-points) to 3 s (bands at 55 k-points) on 4 vCPUs (AMD EPYC), summing to 7 s.", "Together these used 9.8 vCPU-minutes."]}}